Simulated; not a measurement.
{"formula": "Y2MgIr5B2", "space_group": "P4/mbm", "property": "relaxed structure and formation energy", "method": {"name": "r²SCAN", "program": "our DFT code", "known_error": "On alloys and other crystals with few anions or none in our tests, it missed measured formation enthalpies by 0.05 eV per atom and volumes by 1.5% on average. Its competing phases and elements may have used any of our builds. Put on one zero, their energies agreed within 0.13 meV per atom in nine of ten, but about one magnetic run in fifty ended in another state."}, "notes": ["A learned potential took the relaxation's first steps, and DFT finished it. No distortion of lower symmetry was looked for, except any that an order of spins or orbitals brings, so the crystal may be unstable against one.", "The values with spin–orbit coupling rest on a further run, with no atom moved. All the others leave it out. In our tests on six compounds, our DFT code and VASP differed by 0.01 eV per atom on average in the coupling's effect on the formation energy.", "The hull is built from a list of measured and predicted phases of these elements, in the same method. Most of those were relaxed by a learned potential and then loosely by DFT, which in a few left the potential's cell as it was.", "In our tests the cohesive energies of 22 transition metals missed by 0.4 eV per atom on average, and a compound carries its elements' errors in proportion.", "The states at the Fermi level are averaged over about 0.1 eV.", "A label such as Ir1 counts that element's sites, in the structure's order.", "The formation energy is relative to hcp Y (ferromagnetic in r²SCAN, unlike the real metal; the moments lower that metal by about 40 meV per Y atom), hcp Mg, fcc Ir and α-rhombohedral B.", "Our list of phases has no other structure of this formula, so none was compared."], "structure": {"cell": {"a": 9.725, "c": 3.093}, "sites": [["Y", "4g", 0.1785, 0.6785, 0], ["Mg", "2a", 0, 0, 0], ["Ir", "2c", 0, 0.5, 0.5], ["Ir", "8j", 0.0681, 0.2245, 0.5], ["B", "4g", 0.3776, 0.8776, 0]], "relaxed_in": "r²SCAN", "before_relaxation": {"source": "a calculated one from the Alexandria database", "space_group": "P4/mbm", "cell": {"a": 9.782, "c": 3.123}, "sites": [["Y", "4g", 0.1782, 0.6782, 0], ["Mg", "2a", 0, 0, 0], ["Ir", "2c", 0, 0.5, 0.5], ["Ir", "8j", 0.068, 0.2242, 0.5], ["B", "4g", 0.3784, 0.8784, 0]]}}, "values": {"formation_energy_eV_per_atom": -0.76, "energy_above_hull_meV_per_atom": 25, "cohesive_energy_eV_per_atom": 6.56, "band_gap_eV": 0.0, "states_at_fermi_level_per_eV_per_atom": 0.29, "unenhanced_sommerfeld_coefficient_mJ_per_K2_per_mol_of_atoms": 0.69, "density_g_per_cm3": 13.45, "volume_Å3_per_atom": 14.63, "magnetic_order": "none", "formation_energy_with_spin_orbit_eV_per_atom": -0.74, "band_gap_with_spin_orbit_eV": 0.0, "states_at_fermi_level_with_spin_orbit_per_eV_per_atom": 0.32, "dimensions_of_bonding": 3, "is_polar": false, "nearest_neighbours_Å": {"Ir–B": 2.21, "Y–B": 2.74, "Mg–Ir": 2.76}, "neighbours": {"Y": "3 B (1 at 2.74 and 2 at 2.98 Å), 10 Ir (2 at 2.90, 4 at 2.94 and 4 at 3.01 Å) and 2 Y at 3.09 Å", "Mg": "8 Ir at 2.76 Å and 2 Mg at 3.09 Å", "Ir1": "4 B at 2.29 Å, 6 Ir (4 at 2.76 and 2 at 3.09 Å) and 4 Y at 2.90 Å", "Ir2": "2 B at 2.21 Å (89° apart), 2 Mg at 2.76 Å, 4 Ir (1 at 2.76, 1 at 2.85 and 2 at 3.09 Å) and 4 Y (2 at 2.94 and 2 at 3.01 Å)", "B": "6 Ir (4 at 2.21 and 2 at 2.29 Å) and 3 Y (1 at 2.74 and 2 at 2.98 Å)"}, "shortest_distances_of_other_pairs_Å": {"Y–Mg": 3.58}, "lowest_mixture_of_other_formulas": [{"formula": "YIr2", "space_group": "Fd-3m", "share_of_atoms": 0.375, "formation_energy_eV_per_atom": -0.872, "structure_is_from": "the Materials Project"}, {"formula": "YIr2B2", "space_group": "Fddd", "share_of_atoms": 0.375, "formation_energy_eV_per_atom": -0.841, "structure_is_from": "the Materials Project"}, {"formula": "Mg2Ir2B", "space_group": "Immm", "share_of_atoms": 0.25, "formation_energy_eV_per_atom": -0.568, "structure_is_by_analogy": true}], "energy_above_that_mixture_meV_per_atom": 25}, "notes_on_the_results": {"notes": ["No lower state came from starting with parallel spins.", "Its electrons could fill whole bands, but these overlap the next by at least 1.65 eV."]}, "run_times": {"relaxation_and_ground_state": ["The learned potential PET-MAD, first guess at the structure, which DFT may not use (20 atoms): 11 s on 4 vCPUs (AMD EPYC).", "Our DFT code, r²SCAN single point, 4 runs (20 atoms): from 18 s (108 k-points, light settings) to 40 s (108 k-points, spin-polarised, light settings) on 4 vCPUs (Intel Xeon), summing to 2.1 min.", "Our DFT code, r²SCAN single point (20 atoms, 288 k-points): 13 s on 16 vCPUs (Intel Xeon).", "Our DFT code, r²SCAN relaxation, 2 runs (20 atoms): 10 s (126 k-points, 5 steps) and 28 s (288 k-points, 4 steps) on 16 vCPUs (Intel Xeon).", "Our DFT code, r²SCAN single point with band energies (20 atoms, 144 k-points, bands at 108 k-points): 27 s on 16 vCPUs (Intel Xeon).", "Our DFT code, r²SCAN single point with density of states (20 atoms, 90 k-points, 720-point k-mesh for the density of states): 32 s on 16 vCPUs (Intel Xeon).", "Our DFT code, r²SCAN+SOC single point with density of states (20 atoms, 90 k-points, 720-point k-mesh for the density of states): 38 s on 16 vCPUs (AMD EPYC).", "Together these used 49 vCPU-minutes."]}}